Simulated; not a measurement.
{"formula": "Sn5(BF4)F9", "space_group": "P2_1/c", "property": "point defect", "of": {"defect": "interstitial F"}, "method": {"name": "HSE06 supercell at one k-point, with the atoms held where r²SCAN+rVV10 left them after a search in PBEsol, and corrected for its size", "program": "VASP 6.6.1, with our DFT code for the band gap and the permittivities, and pydefect 0.10.1 for the correction"}, "notes": ["Charges from +1 to −1 were calculated, in a supercell of 152 atoms whose images lie 13.8 Å apart. There, at one mean-value k-point, away from Γ, VASP relaxed nine defect structures with PBEsol, and then, with r²SCAN+rVV10, the best at each charge that the defect held. A relaxation stops, often at its first step in the second functional, once it is predicted to gain under 4 meV more in the first or 8 meV in the second, and that gain is counted. One that runs out of steps may have up to 50 meV left. The size correction (after Kumagai and Oba) uses a static permittivity of 10.8 to 17.4 by axis.", "Only its likeliest places were calculated, so a lower one may have been missed. Only the nearest neighbours are listed, so longer bonds may be left out.", "The remaining notes are on the crystal's structure and ground state.", "The gap of a halide in r²SCAN+rVV10 is typically 25 to 35% too narrow, by our tests."], "caution": "Some of these results are doubtful; see the notes after them.", "values": {"host_band_gap_eV": 4.92, "stable_charges": [1, -1], "transition_levels": [{"charges": "+1/-1", "above_valence_band_eV": 2.01, "below_conduction_band_eV": 2.91}]}, "structure": {"cell": {"a": 13.453, "b": 7.546, "c": 13.801, "beta": 119.36}, "sites": [["Sn", "4e", 0.0517, 0.109, 0.3423], ["Sn", "4e", 0.1251, 0.5961, 0.5054], ["Sn", "4e", 0.2348, 0.084, 0.6811], ["Sn", "4e", 0.2982, 0.6096, 0.8183], ["Sn", "4e", 0.3791, 0.16, 0.9984], ["B", "4e", 0.4237, 0.6989, 0.1328], ["F", "4e", 0.0132, 0.1396, 0.9541], ["F", "4e", 0.078, 0.0908, 0.6834], ["F", "4e", 0.1179, 0.0162, 0.5026], ["F", "4e", 0.1452, 0.6229, 0.8242], ["F", "4e", 0.1934, 0.0307, 0.1639], ["F", "4e", 0.2017, 0.6952, 0.176], ["F", "4e", 0.2266, 0.1545, 0.0014], ["F", "4e", 0.2713, 0.1677, 0.3666], ["F", "4e", 0.3038, 0.5249, 0.3711], ["F", "4e", 0.3645, 0.6373, 0.6088], ["F", "4e", 0.3555, 0.5749, 0.0509], ["F", "4e", 0.445, 0.6388, 0.2362], ["F", "4e", 0.4741, 0.2244, 0.3688]], "relaxed_in": "r²SCAN+rVV10", "starting_structure": "a calculated one from the Materials Project"}, "ground_state": {"method": "r²SCAN+rVV10", "program": "our DFT code", "energy_above_hull_meV_per_atom": 0, "magnetic_order": "none"}, "notes_on_the_results": {"notes": ["VASP then ran HSE06 on three of the defect's structures and on the perfect cell, with the atoms held. Those are the states that were stable in r²SCAN or might become so, and the hybrid hasn't tested any other charge. The valence-band top is the perfect cell's highest level, moved by r²SCAN's step from its k-point to the true top, and the gap of 4.9 eV is HSE06's by our DFT code. These values leave out spin–orbit coupling, which narrows the ground state's gap by 0.03 eV.", "As the Fermi level rises through the gap, the defect's charge goes from +1 to −1. (+1/−1) lies 2.01 eV above the valence-band top and 2.91 eV below the conduction-band bottom. It takes more than one electron at once (negative U), and there the charge 0 lies 0.53 eV higher.", "Counting from the valence-band top, the study from r²SCAN+rVV10's energies, in the same gap, has (+1/−1) at 1.84 eV.", "At a charge of −1, it has 2 Sn at 2.16 to 2.26 Å and 1 F at 2.59 Å, and 2 F atoms have moved 0.7 to 0.8 Å off their sites. At a charge of +1, it has 1 Sn at 1.92 Å.", "HSE06 often makes so wide a gap too narrow, by a few tenths of an eV or, in the widest, by over 2 eV, so levels may lie further from one edge or both than is given, and one just inside the true gap may be missed.", "The remaining notes are on the crystal's structure and ground state.", "The crystal's relaxation moved far from the starting structure."], "on_the_method": {"known_error": "This sort of defect wasn't checked systematically, but donors' levels deeper than 0.1 eV were 0.3 eV from measured ones on average, and anion vacancies' 0.5 eV."}}, "run_times": {"this_property": ["Our DFT code, r²SCAN single point, 2 runs (76 atoms): 9 s (9 k-points) and 35 s (45 k-points) on 16 vCPUs (AMD EPYC).", "Our DFT code, r²SCAN single point with band energies, 4 runs (76 atoms): from 26 s (24 k-points, bands at 4 k-points) to 70 s (9 k-points, bands at 52 k-points) on 16 vCPUs (AMD EPYC), summing to 3.1 min.", "Our DFT code, HSE06 single point with band energies (76 atoms, 9 k-points, bands at 3 k-points): 11 min on 32 vCPUs (AMD EPYC).", "Our DFT code, r²SCAN DFPT Γ-point phonons, permittivity and Born charges with their ground state (76 atoms, 9 k-points, further k-points of its own for the field's response): 6.0 min on 16 vCPUs (AMD EPYC).", "pydefect, finite-size charge corrections, 13 runs: 2 to 3 s each on 4 vCPUs, summing to 28 s.", "Its runs, timed or not, include those on the perfect crystal, and the semilocal search for the defect's structures."]}}